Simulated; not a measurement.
{"formula": "Ba4Mg3Zn2", "space_group": "C2/m", "property": "relaxed structure and formation energy", "method": {"name": "r²SCAN", "program": "dft", "known_error": "On alloys and other crystals with few anions or none in our tests, it missed measured formation enthalpies by 0.05 eV per atom and volumes by 1.5% on average. Its competing phases and elements may have used any of our builds. Put on one zero, their energies agreed within 0.13 meV per atom in nine of ten, but about one magnetic run in fifty ended in another state."}, "notes": ["A learned potential took the relaxation's first steps, and DFT finished it. No distortion of lower symmetry was looked for, except any that an order of spins or orbitals brings, so the crystal may be unstable against one.", "The hull is built from a list of measured and predicted phases of these elements, in the same method. Most of those were relaxed by a learned potential and then loosely by DFT, which in a few left the potential's cell as it was.", "The states at the Fermi level are averaged over about 0.1 eV.", "A label such as Ba1 counts that element's sites, in the structure's order.", "The formation energy is relative to bcc Ba, hcp Mg and hcp Zn.", "Our list of phases has no other structure of this formula, so none was compared.", "r²SCAN can give a metal moments that are too large, or that the real one lacks, and can choose the wrong order."], "caution": "Some of these results are doubtful; see the notes after them.", "values": {"formation_energy_eV_per_atom": -0.091, "energy_above_hull_meV_per_atom": 46, "cohesive_energy_eV_per_atom": 1.89, "band_gap_eV": 0.0, "states_at_fermi_level_per_eV_per_atom": 0.65, "unenhanced_sommerfeld_coefficient_mJ_per_K2_per_mol_of_atoms": 1.52, "density_g_per_cm3": 3.7, "volume_Å3_per_atom": 37.58, "magnetic_order": "ferromagnetic", "kind_of_order_is_decided_in_this_method": true, "net_moment_μB_per_formula_unit": 0.33, "dimensions_of_bonding": 3, "is_polar": false, "nearest_neighbours_Å": {"Mg–Zn": 2.84, "Ba–Zn": 3.52}, "neighbours": {"Ba1": "3 Zn (2 at 3.54 and 1 at 3.96 Å), 4 Mg (1 at 3.82, 2 at 3.89 and 1 at 4.19 Å) and 7 Ba at 4.16 to 4.47 Å", "Ba2": "2 Zn at 3.52 and 3.59 Å, 6 Mg (2 at 3.75, 2 at 3.76 and 2 at 3.86 Å) and 6 Ba at 4.13 to 4.47 Å", "Mg1": "4 Zn at 2.93 Å, 2 Mg at 3.13 Å and 4 Ba at 3.75 Å", "Mg2": "2 Zn at 2.84 Å (104° apart), 1 Mg at 3.13 Å and 7 Ba at 3.76 to 3.89 Å", "Zn": "4 Mg (2 at 2.84 and 2 at 2.93 Å), 5 Ba at 3.52 to 3.96 Å and 1 Zn at 3.80 Å"}, "lowest_mixture_of_other_formulas": [{"formula": "BaMg2", "space_group": "P6_3/mmc", "share_of_atoms": 0.5, "formation_energy_eV_per_atom": -0.097, "structure_is_from": "the Materials Project"}, {"formula": "Ba2Zn", "space_group": "I4/mmm", "share_of_atoms": 0.292, "formation_energy_eV_per_atom": -0.149, "structure_is_from": "the Materials Project"}, {"formula": "Ba2Zn3", "space_group": "Immm", "share_of_atoms": 0.208, "formation_energy_eV_per_atom": -0.215, "structure_is_from": "Alexandria"}], "energy_above_that_mixture_meV_per_atom": 46}, "structure": {"cell": {"a": 18.971, "b": 4.468, "c": 8.464, "beta": 109.47}, "sites": [["Ba", "4i", 0.2339, 0, 0.2011], ["Ba", "4i", 0.4238, 0, 0.6263], ["Mg", "2a", 0, 0, 0], ["Mg", "4i", 0.0932, 0, 0.757], ["Zn", "4i", 0.4064, 0, 0.036]], "relaxed_in": "r²SCAN", "before_relaxation": {"source": "a calculated one from the Alexandria database", "space_group": "C2/m", "cell": {"a": 18.354, "b": 4.567, "c": 8.362, "beta": 107.08}, "sites": [["Ba", "4i", 0.2365, 0, 0.1986], ["Ba", "4i", 0.4212, 0, 0.6329], ["Mg", "2a", 0, 0, 0], ["Mg", "4i", 0.0909, 0, 0.7373], ["Zn", "4i", 0.4033, 0, 0.0435]]}}, "notes_on_the_results": {"notes": ["A distortion to a lower symmetry shifts atoms by up to 0.06 Å, which is averaged out in the structure that is given."]}, "run_times": {"relaxation_and_ground_state": ["The learned potential PET-MAD, first guess at the structure, which DFT may not use (9 atoms): 8 s on 4 vCPUs (AMD EPYC).", "r²SCAN single point, 2 runs (9 atoms): 15 s (120 k-points, light settings) and 30 s (36 k-points, spin-polarised) on 4 vCPUs (AMD EPYC).", "r²SCAN single point, 9 runs (spin-polarised, light settings): from 12 s (9 atoms, 120 k-points) to 48 s (18 atoms, 60 k-points) on 16 vCPUs (AMD EPYC), summing to 4.0 min.", "r²SCAN relaxation, 7 runs (9 atoms): from 21 s (135 k-points, 8 steps) to 2.0 min (288 k-points, spin-polarised, 6 steps) on 16 vCPUs (AMD EPYC), summing to 8.2 min.", "r²SCAN single point with band energies (9 atoms, 288 k-points, bands at 204 k-points, spin-polarised): 83 s on 16 vCPUs (AMD EPYC).", "Together these used 3.7 vCPU-hours."]}}